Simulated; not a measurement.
{"series": "Capture at the levels of Fe_La in hexagonal La₂O₃", "what_changes": "the charge", "about": "These values are gathered from the members' own records, and the series may have further members that aren't given here. A pair of members is compared in the methods that have both. The methods disagree on it if two put it in opposite orders, each by more than any stated margin, and it's otherwise too close to tell if one is within that margin. Signs are counted likewise. A percentage is null where the mean size is within the margin. Agreement between methods doesn't show that they're right.", "quantities": [{"quantity": "the level above the valence band, in eV", "methods_and_checks": ["DFT, in supercells of 120 to 224 sites, with the screened hybrid HSE06, r²SCAN with 1/ε∞ of exact exchange (DD-r²SCAN), the middle-range hybrid HISS and plain r²SCAN. Each has its own band edges and its own curves, along the line between the two charges' minima. A small v is a vacancy. HSE06's levels passed their lab check, missing 55 measured ones, mostly in Si, Ge and GaN, by 0.13 eV on average (10% of the gap), while HISS's and r²SCAN's failed it. HSE06's differences within a host missed by 0.14 eV, nearly their own mean size, its only three in oxides were about 0.4 eV too shallow, and no gate oxide or silicon nitride was checked."], "members": [{"member": "(+4/+3)", "note": "Its own record has further notes. Its +3 is a form that was reached from a neighbouring charge, 0.16 eV (3% of the gap) under the search's, and other members may have such a form uncounted. It's outside the gap in r²SCAN.", "HSE06": 0.23, "DD-r²SCAN": 0.47, "HISS": 0.42, "r²SCAN": -0.05}, {"member": "(+3/+2)", "note": "Its own record has further notes.", "HSE06": 0.45, "DD-r²SCAN": 0.94, "r²SCAN": 0.31}, {"member": "(+2/+1)", "note": "Its own record has further notes.", "HSE06": 0.63, "DD-r²SCAN": 1.15, "HISS": 1.13, "r²SCAN": 0.05}, {"member": "(+1/0)", "note": "Its own record has further notes.", "HSE06": 0.69, "DD-r²SCAN": 1.23, "HISS": 1.25, "r²SCAN": 0.06}, {"member": "(0/-1)", "note": "Its own record has further notes.", "HSE06": 3.1, "DD-r²SCAN": 3.71, "HISS": 3.4, "r²SCAN": 2.68}, {"member": "(-1/-2)", "note": "Its own record has further notes. In Fe_La(-2), Fe has left its site.", "HSE06": 4.41, "DD-r²SCAN": 5.05, "HISS": 5.15, "r²SCAN": 3.56}], "agreement": {"margin": 0.03, "all methods": {"on_each_member's_sign": {"agree": 5}, "on_each_pair's_order": {"agree": 12}}, "DD-r²SCAN against HSE06": {"on_each_member's_sign": {"agree": 6, "disagree": 0}, "on_each_pair's_order": {"agree": 15, "disagree": 0}, "mean_difference": 0.507, "mean_absolute_difference_as_percent_of_the_mean_size": 32.0, "mean_absolute_difference_in_changes_between_members_as_percent_of_their_mean_size": 8.2}, "r²SCAN against HSE06": {"on_each_member's_sign": {"agree": 5}, "on_each_pair's_order": {"agree": 12}, "mean_difference": -0.483, "mean_absolute_difference_as_percent_of_the_mean_size": 30.5, "mean_absolute_difference_in_changes_between_members_as_percent_of_their_mean_size": 16.5}, "HISS against HSE06": {"on_each_member's_sign": {"agree": 5, "disagree": 0}, "on_each_pair's_order": {"agree": 10, "disagree": 0}, "mean_difference": 0.458, "mean_absolute_difference_as_percent_of_the_mean_size": 25.3, "mean_absolute_difference_in_changes_between_members_as_percent_of_their_mean_size": 12.6}}}, {"quantity": "the mean of the two charges' relaxation energies, in eV", "methods_and_checks": ["DFT, in supercells of 120 to 224 sites, with the screened hybrid HSE06, r²SCAN with 1/ε∞ of exact exchange (DD-r²SCAN), the middle-range hybrid HISS and plain r²SCAN. Each has its own band edges and its own curves, along the line between the two charges' minima. A small v is a vacancy. These missed their lab check: 20 in HSE06, mostly in GaN, were too large by 0.17 eV on average (53% of their mean), as an offset and not a factor, though changes within a host were good to 28%."], "members": [{"member": "(+4/+3)", "note": "Its own record has further notes. Its +3 is a form that was reached from a neighbouring charge, 0.16 eV (3% of the gap) under the search's, and other members may have such a form uncounted."}, {"member": "(+3/+2)", "note": "Its own record has further notes. HSE06's and r²SCAN's rest on an extended curve. In HSE06 and DD-r²SCAN Fe_La(+2) changes its electronic state on the way to the conduction band, probably as its remaining hole hops to the carrier's atom.", "HSE06": 1.01, "DD-r²SCAN": 1.08, "r²SCAN": 1.05}, {"member": "(+2/+1)", "note": "Its own record has further notes. HSE06's and r²SCAN's rest on an extended curve.", "HSE06": 1.15, "DD-r²SCAN": 1.21, "HISS": 1.25}, {"member": "(+1/0)", "note": "Its own record has further notes. HSE06's and r²SCAN's rest on an extended curve.", "HSE06": 1.06, "DD-r²SCAN": 1.12, "HISS": 1.19}, {"member": "(0/-1)", "note": "Its own record has further notes.", "DD-r²SCAN": 1.62, "HISS": 1.67, "r²SCAN": 1.38}, {"member": "(-1/-2)", "note": "Its own record has further notes. In Fe_La(-2), Fe has left its site. HSE06's, DD-r²SCAN's and r²SCAN's rest on an extended curve.", "DD-r²SCAN": 1.67, "HISS": 1.64, "r²SCAN": 1.42}]}, {"quantity": "the classical barrier to capturing an electron, in eV, where the level is in the gap and the curves give one under 2.5", "methods_and_checks": ["DFT, in supercells of 120 to 224 sites, with the screened hybrid HSE06, r²SCAN with 1/ε∞ of exact exchange (DD-r²SCAN), the middle-range hybrid HISS and plain r²SCAN. Each has its own band edges and its own curves, along the line between the two charges' minima. A small v is a vacancy. These missed their lab check: half of 16 in HSE06 were 0.12 to 2.3 eV where the measured activation energy is under 0.09, so a high one doesn't show that the real capture is slow."], "members": [{"member": "(+4/+3)", "note": "Its own record has further notes. Its +3 is a form that was reached from a neighbouring charge, 0.16 eV (3% of the gap) under the search's, and other members may have such a form uncounted."}, {"member": "(+3/+2)", "note": "Its own record has further notes. HSE06's is over 2.5. In HSE06 Fe_La(+2) changes its electronic state on the way to the conduction band, probably as its remaining hole hops to the carrier's atom."}, {"member": "(+2/+1)", "note": "Its own record has further notes. HSE06's is over 2.5."}, {"member": "(+1/0)", "note": "Its own record has further notes. HSE06's is over 2.5."}, {"member": "(0/-1)", "note": "Its own record has further notes. HSE06's is 0.2 to 0.4, by where the extension begins. r²SCAN's rests on an extended curve.", "r²SCAN": 0.03}, {"member": "(-1/-2)", "note": "Its own record has further notes. In Fe_La(-2), Fe has left its site. HSE06's, DD-r²SCAN's, HISS's and r²SCAN's rest on an extended curve."}]}, {"quantity": "the classical barrier to capturing a hole, in eV, where the level is in the gap and the curves give one under 2.5", "methods_and_checks": ["DFT, in supercells of 120 to 224 sites, with the screened hybrid HSE06, r²SCAN with 1/ε∞ of exact exchange (DD-r²SCAN), the middle-range hybrid HISS and plain r²SCAN. Each has its own band edges and its own curves, along the line between the two charges' minima. A small v is a vacancy. These missed their lab check: half of 16 in HSE06 were 0.12 to 2.3 eV where the measured activation energy is under 0.09, so a high one doesn't show that the real capture is slow."], "members": [{"member": "(+4/+3)", "note": "Its own record has further notes. Its +3 is a form that was reached from a neighbouring charge, 0.16 eV (3% of the gap) under the search's, and other members may have such a form uncounted."}, {"member": "(+3/+2)", "note": "Its own record has further notes. r²SCAN's rests on an extended curve.", "HSE06": 0.07, "DD-r²SCAN": 0.0}, {"member": "(+2/+1)", "note": "Its own record has further notes. HSE06's, DD-r²SCAN's and r²SCAN's rest on an extended curve.", "HSE06": 0.06, "DD-r²SCAN": 0.0, "HISS": 0.0}, {"member": "(+1/0)", "note": "Its own record has further notes. HSE06's, DD-r²SCAN's, HISS's and r²SCAN's rest on an extended curve.", "HSE06": 0.02, "DD-r²SCAN": 0.01, "HISS": 0.0}, {"member": "(0/-1)", "note": "Its own record has further notes."}, {"member": "(-1/-2)", "note": "Its own record has further notes. In Fe_La(-2), Fe has left its site. HSE06's is not found, as too few points count. r²SCAN's rests on an extended curve."}]}]}